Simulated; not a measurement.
{"formula": "RbSbB2O6", "space_group": "Cc", "property": "spin–orbit splittings at the band edges", "method": {"name": "r²SCAN with spin–orbit coupling", "program": "dft", "known_error": "In our tests on 11 semiconductors with no atom heavier than tellurium, r²SCAN's split-off energies were typically 5% under the measured ones (in Carrier and Wei, arXiv:cond-mat/0403409), while its gaps are usually too narrow, and its spin splittings have had only one test against measurement (Sakano et al., arXiv:1205.3005)."}, "notes": ["The bands, and so the gap, were made self-consistent with spin–orbit coupling, with no atom moved.", "Coordinates of k are in the reciprocal axes of the conventional cell.", "The remaining notes are on the crystal's structure and ground state.", "The gap in r²SCAN is typically 20 to 30% too narrow, by our tests."], "caution": "The crystal's structure or ground state is in some doubt; see the notes after the results.", "values": {"r²SCAN_gap_without_the_coupling_eV": 3.73, "r²SCAN_gap_with_the_coupling_eV": 3.74, "valence_top_at": "zone-boundary point k = (1, 0, 0)", "conduction_bottom_at": "Γ", "valence_spin_splitting_meV": 0, "valence_spin_splitting_coefficient_α_eV_Å": "under 0.05", "conduction_spin_splitting_meV": 0, "conduction_spin_splitting_coefficient_α_eV_Å": "under 0.05"}, "structure": {"cell": {"a": 11.761, "b": 7.181, "c": 7.447, "beta": 125.39}, "sites": [["Rb", "4a", 0, 0.0218, 0], ["Sb", "4a", 0.0923, 0.4862, 0.8337], ["B", "4a", 0.2928, 0.1333, 0.0046], ["B", "4a", 0.3253, 0.2067, 0.5923], ["O", "4a", 0.0939, 0.4187, 0.089], ["O", "4a", 0.1935, 0.2568, 0.8624], ["O", "4a", 0.2463, 0.0513, 0.4768], ["O", "4a", 0.2699, 0.3804, 0.5375], ["O", "4a", 0.4272, 0.1828, 0.154], ["O", "4a", 0.4633, 0.1971, 0.764]], "relaxed_in": "r²SCAN", "starting_structure": "a measured one from the Crystallography Open Database"}, "ground_state": {"method": "r²SCAN", "program": "dft", "energy_above_hull_meV_per_atom": 0, "magnetic_order": "none"}, "notes_on_the_results": {"notes": ["Without the coupling, neither edge is a threefold level that lies clear of the other bands, so no split-off energy is given.", "Spins at the valence edge: the band's two branches lie within 1 meV of each other. Near the zone-boundary point k = (1, 0, 0) they have no splitting that is linear in k, or one with a coefficient under 0.05 eV Å.", "Spins at the conduction edge: the band's two branches lie within 1 meV of each other. Near Γ they have no splitting that is linear in k, or one with a coefficient under 0.05 eV Å. The fit gives about 0.007, which is too small to be resolved here.", "The remaining notes are on the crystal's structure and ground state.", "Learned potentials relaxed some other structures of this formula and put them higher, and DFT didn't calculate them, so one may still be lower."]}, "run_times": {"this_property": ["r²SCAN+SOC single point with band energies (20 atoms, 45 k-points, with a search for the band edges over many further k-points): 54 s on 16 vCPUs (AMD EPYC)."]}}